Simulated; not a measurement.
{"material": "amorphous SiO₂/largely crystalline HfO₂ with an oxide layer of Y, at 10.9×10¹⁴ cations/cm²", "family": "thinner and thicker dipole layers between amorphous silica and largely crystalline hafnia", "design": {"dopant": "Y", "codopant": null, "share": 50, "cations": 12}, "added_cations_1e14_per_cm2": {"Y": 10.88}, "method": "Learned potentials made this structure. NEP89 quenched the two films, and PET-MAD relaxed them, and then, with every mass set to 25 u, melted the middle of the stack at 5000 K, held it at 3200 K for 4.5 ps, cooled it to 1400 K in 9 ps and then to 100 K, and relaxed it. r²SCAN at 500 eV (PAW, Γ point, dipole correction) then relaxed it for up to 12 steps, towards 0.12 eV/Å. Atoms tagged 0 stayed where the potentials put them, and those tagged 2 moved as one body. The undoped stacks' and crystalline oxides' values were calculated beforehand in the DFT code, with the same PAW files. A threshold shift is the vacuum step of a blank, which is the same stack with a layer of HfO₂, less this stack's. The blank's layer has as many cations as this one. What HSE06 adds to the blank is taken from a blank with eight. No cell was tested for whether bonds still join the silica to the hafnia.", "check_against_measurements": "At this dose the method failed its check. With La, Al and Y, mean shifts from the blank were 0.37 V off, where predicting no shift gives 0.29, though the three came out in the measured order. From the stack with no layer, which wasn't the check's zero, they were 0.20 V off. The measured values were interpolated or scaled from other doses, and the other elements and quantities are unchecked at this one. Measured with Y alone, in other stacks: −0.14 V for 0.1 nm of its oxide, and −0.22 V for 0.7 nm (Zheng et al., IEEE Transactions on Electron Devices, 2022).", "limits": "There is no silicon channel, gate metal or fixed charge, and the layer was put at the interface by hand. The potentials have no explicit long-range electrostatics. PET-MAD's energies favour large dipoles more than r²SCAN's do, so it probably exaggerates differences between layers. The slab's free faces can set its gap. The melt's height is fixed by an assumed volume for each oxide, which the added thickness mostly repeats.", "note": "This is one small glass. Its step scatters from glass to glass by 0.6 to 1.2 V, depending on the layer, so only the mean of many is a prediction. A state's shares are as the DFT code divides it among the atoms, and another division would give other shares.", "zero_of_the_shifts": "The blank only adds HfO₂ to HfO₂, which should shift nothing, yet its vacuum step lies 0.41 ± 0.05 V from that of the stack with no layer, for an unknown cause. So the zero of these shifts is unsure by about that much, and those from the blank were mostly more negative than the measured ones.", "threshold_shift_of_all_cells_V": {"mean": -0.667, "standard_error": 0.079, "cells": 128, "mean_from_the_stack_with_no_layer": -0.257}, "r2SCAN": {"vacuum_step_hafnia_less_silica_eV": -0.262, "slab_gap_eV": 3.805, "highest_filled_state_shares": {"O": 0.95, "Si": 0.0, "Hf": 0.05, "Y": 0.0}, "lowest_empty_state_shares": {"O": 0.61, "Si": 0.05, "Hf": 0.09, "Y": 0.24}, "threshold_shift_V": -1.685, "largest_force_left_eV_per_angstrom": 0.093, "dopants": {"Y": {"effective_coordination_number": 5.24, "oxygen_bond_angstrom": 2.291, "share_of_its_oxygens_on_Si": 0.32, "share_of_its_oxygens_on_Hf": 0.6}}, "Si_O_Si_bridges": 41, "oxygens_on_one_Si": 14, "O_O_bonds": 0}, "structure_from_the_learned_potentials": {"cell_angstrom": [10.5, 10.5, 31.0], "elements": "O O O O O Si O Si O O O O Si O Si O Si O Si O O O O Si O Si Si Si O Si O O O Si O Si Si O Si Si O O Si O O Si O Si O O O O O O O Si Si O O O O Si O O O O O O Si O O Si O O O O Hf O Hf Hf Hf Hf O O O O O O O Hf O O O O O O Hf O Hf Hf O O O O O O Hf O O O O Hf O Hf O O O Hf O Hf O O O O Hf O O O O O Hf Hf Hf O O Hf Hf O O Hf O Hf Hf Hf O O Y O O Y O Y Y O Y O Y Y O O O O O O Y O Y O O Y O Y Y O", "tags": "111010001010100110011111111010010001111111010010001100111010000001000010112111222221212221211121221211112122112121212222221122122212111112112112111111111111111111111111111111", "positions_angstrom": [[4.56, 1.386, 10.782], [2.554, 7.753, 10.143], [6.448, 3.989, 11.172], [7.817, 4.798, 8.218], [0.372, 3.946, 12.502], [1.522, 1.25, 6.467], [5.402, 3.393, 7.961], [4.64, 0.647, 6.598], [7.407, 0.249, 11.151], [2.52, 8.545, 5.647], [4.09, 4.56, 10.005], [1.077, 5.396, 6.948], [4.49, 0.248, 9.622], [9.558, 6.74, 8.179], [8.636, 4.002, 7.062], [9.167, 1.907, 12.156], [1.799, 6.927, 11.318], [3.071, 0.876, 6.353], [10.462, 2.067, 8.82], [2.553, 6.846, 12.72], [0.379, 7.68, 11.652], [7.547, 6.709, 9.977], [5.228, 10.137, 12.621], [8.326, 6.865, 14.004], [9.42, 1.06, 9.579], [10.416, 8.831, 12.681], [6.263, 9.65, 11.459], [1.106, 8.886, 6.364], [7.855, 6.035, 12.616], [4.436, 5.568, 5.966], [0.708, 10.421, 5.904], [0.634, 2.939, 10.065], [4.964, 9.688, 5.965], [10.241, 6.297, 6.76], [1.336, 2.779, 5.862], [5.71, 7.25, 18.735], [4.997, 4.614, 11.333], [9.908, 10.052, 11.71], [4.642, 1.175, 12.414], [8.942, 0.709, 11.098], [1.465, 5.475, 10.664], [9.462, 4.971, 10.283], [2.011, 4.146, 6.494], [0.997, 9.611, 13.605], [1.316, 8.785, 7.991], [4.153, 4.334, 8.446], [3.184, 1.444, 13.098], [5.995, 3.208, 6.437], [0.04, 7.7, 5.982], [4.352, 5.691, 7.587], [9.288, 8.131, 13.642], [7.573, 10.136, 16.47], [7.597, 3.036, 6.331], [9.241, 5.176, 6.092], [2.955, 10.24, 9.531], [0.35, 4.334, 10.901], [6.936, 6.748, 11.457], [9.753, 3.099, 7.803], [5.386, 6.257, 11.638], [5.626, 4.54, 5.572], [3.855, 8.33, 7.886], [4.02, 8.399, 6.256], [4.667, 7.1, 5.52], [5.421, 1.825, 5.833], [1.115, 1.322, 8.012], [5.416, 9.489, 10.1], [2.792, 3.655, 7.847], [5.012, 0.698, 8.182], [2.661, 8.774, 8.908], [3.067, 4.83, 5.452], [5.738, 2.101, 13.161], [8.626, 5.834, 9.148], [5.715, 6.576, 17.231], [5.452, 1.555, 16.032], [2.276, 2.071, 25.547], [3.841, 7.718, 15.463], [5.273, 4.633, 20.227], [2.304, 6.626, 21.814], [7.526, 8.468, 25.12], [2.274, 5.882, 24.024], [0.526, 8.47, 25.122], [0.526, 3.218, 25.122], [7.526, 6.995, 23.732], [6.196, 8.41, 21.454], [0.525, 9.72, 23.538], [0.895, 2.365, 14.957], [0.526, 1.747, 23.732], [5.777, 7.323, 25.546], [0.526, 4.47, 23.539], [7.567, 6.826, 21.426], [9.274, 9.762, 25.493], [3.709, 3.566, 20.764], [10.296, 2.888, 20.098], [8.466, 10.5, 19.529], [9.275, 2.071, 25.546], [9.228, 0.638, 21.918], [4.027, 8.468, 25.123], [7.525, 1.746, 23.732], [4.202, 7.722, 21.596], [5.775, 5.882, 24.024], [4.1, 4.266, 12.61], [0.115, 10.218, 16.292], [5.68, 5.919, 21.868], [0.346, 6.433, 19.976], [2.275, 7.322, 25.548], [0.905, 6.388, 16.015], [5.775, 0.633, 24.021], [9.276, 7.321, 25.547], [5.974, 0.687, 21.856], [3.023, 2.596, 16.688], [4.024, 4.468, 23.541], [0.305, 7.65, 21.515], [7.525, 9.719, 23.536], [8.629, 3.253, 18.918], [4.024, 9.718, 23.539], [5.677, 4.631, 14.879], [2.273, 9.763, 25.496], [2.275, 0.633, 24.022], [0.526, 6.996, 23.733], [9.276, 0.634, 24.021], [5.776, 2.072, 25.547], [5.775, 4.514, 25.498], [8.835, 8.402, 21.4], [9.331, 6.024, 21.952], [7.526, 3.218, 25.122], [4.026, 1.746, 23.733], [9.445, 8.01, 17.785], [4.025, 6.995, 23.736], [7.523, 4.469, 23.539], [2.273, 4.513, 25.499], [4.676, 2.387, 17.726], [9.276, 5.882, 24.023], [7.577, 10.074, 21.321], [1.953, 1.082, 21.721], [2.898, 4.875, 15.05], [1.386, 1.258, 16.749], [0.31, 0.806, 20.675], [9.275, 4.512, 25.495], [3.619, 9.347, 20.799], [7.486, 1.716, 16.206], [5.776, 9.764, 25.495], [9.154, 9.953, 17.7], [0.156, 6.423, 17.945], [4.026, 3.218, 25.123], [9.135, 4.88, 17.899], [1.658, 4.913, 18.377], [2.674, 9.556, 18.866], [0.797, 9.287, 20.462], [4.431, 6.707, 19.68], [4.032, 1.3, 21.174], [9.038, 5.658, 14.811], [7.589, 3.359, 12.849], [0.704, 4.669, 14.639], [6.942, 8.29, 11.944], [1.47, 4.516, 20.459], [7.006, 7.286, 14.864], [5.746, 8.663, 16.152], [7.26, 5.09, 16.228], [6.88, 3.102, 17.524], [6.996, 3.661, 20.1], [2.012, 7.735, 17.836], [4.137, 1.052, 19.021], [1.069, 0.756, 18.702], [5.48, 8.794, 18.35], [4.274, 6.214, 13.837], [9.097, 1.749, 17.53], [3.221, 5.8, 17.123], [2.707, 10.304, 16.631], [4.626, 4.335, 18.307], [0.902, 1.459, 13.04], [8.101, 3.038, 14.945], [1.7, 8.564, 15.658], [4.16, 3.046, 14.587], [6.98, 6.563, 19.502]]}, "structure_after_r2SCAN": {"cell_angstrom": [10.5, 10.5, 31.0], "elements": "O O O O O Si O Si O O O O Si O Si O Si O Si O O O O Si O Si Si Si O Si O O O Si O Si Si O Si Si O O Si O O Si O Si O O O O O O O Si Si O O O O Si O O O O O O Si O O Si O O O O Hf O Hf Hf Hf Hf O O O O O O O Hf O O O O O O Hf O Hf Hf O O O O O O Hf O O O O Hf O Hf O O O Hf O Hf O O O O Hf O O O O O Hf Hf Hf O O Hf Hf O O Hf O Hf Hf Hf O O Y O O Y O Y Y O Y O Y Y O O O O O O Y O Y O O Y O Y Y O", "tags": "111010001010100110011111111010010001111111010010001100111010000001000010112111222221212221211121221211112122112121212222221122122212111112112112111111111111111111111111111111", "positions_angstrom": [[4.549, 1.46, 10.735], [2.629, 7.784, 10.18], [6.529, 4.223, 11.052], [7.817, 4.798, 8.218], [0.432, 4.053, 12.4], [1.522, 1.25, 6.467], [5.402, 3.393, 7.961], [4.64, 0.647, 6.598], [7.351, 0.44, 11.075], [2.52, 8.545, 5.647], [4.096, 4.613, 9.994], [1.077, 5.396, 6.948], [4.461, 0.285, 9.62], [9.558, 6.74, 8.179], [8.636, 4.002, 7.062], [9.264, 1.931, 12.076], [1.791, 6.925, 11.277], [3.071, 0.876, 6.353], [10.462, 2.067, 8.82], [2.424, 6.651, 12.733], [0.428, 7.747, 11.602], [7.597, 6.806, 9.917], [5.296, 10.307, 12.639], [8.406, 7.098, 13.913], [9.362, 1.112, 9.5], [10.456, 8.989, 12.531], [6.281, 9.791, 11.44], [1.106, 8.886, 6.364], [7.94, 6.215, 12.543], [4.436, 5.568, 5.966], [0.708, 10.421, 5.904], [0.662, 2.954, 10.03], [4.964, 9.688, 5.965], [10.241, 6.297, 6.76], [1.336, 2.779, 5.862], [5.911, 7.75, 18.502], [5.064, 4.789, 11.27], [9.764, 9.96, 11.442], [4.724, 1.352, 12.371], [8.929, 0.755, 11.025], [1.426, 5.549, 10.48], [9.424, 4.944, 10.281], [2.011, 4.146, 6.494], [1.028, 9.885, 13.354], [1.316, 8.785, 7.991], [4.153, 4.334, 8.446], [3.297, 1.66, 13.08], [5.995, 3.208, 6.437], [0.04, 7.7, 5.982], [4.352, 5.691, 7.587], [9.38, 8.347, 13.57], [7.813, 10.463, 16.196], [7.597, 3.036, 6.331], [9.241, 5.176, 6.092], [2.937, 10.26, 9.495], [0.371, 4.375, 10.807], [6.996, 6.901, 11.394], [9.753, 3.099, 7.803], [5.426, 6.447, 11.531], [5.626, 4.54, 5.572], [3.855, 8.33, 7.886], [4.02, 8.399, 6.256], [4.667, 7.1, 5.52], [5.421, 1.825, 5.833], [1.115, 1.322, 8.012], [5.374, 9.539, 10.136], [2.792, 3.655, 7.847], [5.012, 0.698, 8.182], [2.661, 8.774, 8.908], [3.067, 4.83, 5.452], [5.857, 2.307, 13.008], [8.626, 5.834, 9.148], [5.892, 7.062, 17.008], [5.707, 1.914, 15.894], [2.593, 2.594, 25.299], [3.999, 8.099, 15.187], [5.531, 5.116, 20.033], [2.604, 7.132, 21.586], [7.843, 8.991, 24.872], [2.592, 6.405, 23.777], [0.843, 8.992, 24.875], [0.843, 3.741, 24.874], [7.843, 7.518, 23.484], [6.484, 8.9, 21.231], [0.842, 10.243, 23.29], [1.2, 2.813, 14.844], [0.844, 2.27, 23.485], [6.094, 7.846, 25.298], [0.843, 4.993, 23.292], [7.87, 7.324, 21.17], [9.591, 10.285, 25.246], [3.974, 4.02, 20.512], [10.581, 3.324, 19.898], [8.516, 10.842, 19.217], [9.592, 2.594, 25.298], [9.533, 1.118, 21.629], [4.344, 8.991, 24.876], [7.842, 2.269, 23.484], [4.496, 8.224, 21.388], [6.092, 6.405, 23.776], [4.206, 4.468, 12.57], [0.392, 10.62, 16.184], [5.984, 6.423, 21.622], [0.645, 6.903, 19.739], [2.592, 7.845, 25.301], [1.117, 6.807, 15.799], [6.092, 1.156, 23.774], [9.593, 7.844, 25.3], [6.291, 1.201, 21.631], [3.327, 2.973, 16.598], [4.341, 4.991, 23.293], [0.604, 8.129, 21.266], [7.842, 10.242, 23.288], [8.895, 3.63, 18.75], [4.341, 10.241, 23.291], [5.876, 4.904, 14.768], [2.59, 10.286, 25.249], [2.592, 1.156, 23.775], [0.843, 7.519, 23.485], [9.593, 1.156, 23.773], [6.092, 2.595, 25.299], [6.092, 5.037, 25.251], [9.139, 8.886, 21.151], [9.636, 6.522, 21.699], [7.842, 3.741, 24.875], [4.343, 2.269, 23.486], [9.653, 8.355, 17.544], [4.342, 7.518, 23.488], [7.84, 4.992, 23.291], [2.59, 5.036, 25.251], [5.015, 2.83, 17.582], [9.593, 6.405, 23.776], [7.859, 10.55, 21.089], [2.292, 1.563, 21.548], [3.161, 5.209, 15.015], [1.684, 1.683, 16.616], [0.687, 1.276, 20.496], [9.592, 5.034, 25.248], [3.904, 9.838, 20.583], [7.744, 2.049, 16.051], [6.093, 10.287, 25.248], [9.338, 10.278, 17.474], [0.383, 6.792, 17.734], [4.343, 3.74, 24.876], [9.381, 5.26, 17.762], [1.905, 5.318, 18.187], [3.031, 9.976, 18.62], [1.076, 9.772, 20.193], [4.677, 7.173, 19.469], [4.352, 1.745, 20.958], [9.141, 5.959, 14.781], [7.751, 3.532, 12.676], [1.063, 5.175, 14.368], [7.01, 8.446, 11.874], [1.716, 4.95, 20.279], [7.056, 7.585, 14.67], [5.866, 9.107, 15.874], [7.375, 5.482, 16.183], [7.167, 3.476, 17.354], [7.252, 4.155, 19.888], [2.248, 8.151, 17.623], [4.538, 1.472, 18.835], [1.536, 1.298, 18.571], [5.542, 9.265, 18.07], [4.462, 6.459, 13.763], [9.362, 2.105, 17.375], [3.464, 6.241, 17.001], [2.981, 10.706, 16.386], [4.981, 4.82, 18.085], [1.003, 1.802, 13.023], [8.351, 3.218, 14.686], [1.889, 8.963, 15.485], [4.329, 3.301, 14.514], [7.235, 7.128, 19.226]]}, "run_times": ["melt and quench of 2 cells with the learned potential PET-MAD, 64 runs (174 atoms): 2,222 to 5,512 s each on 4 vCPUs (AMD EPYC, Intel Xeon).", "r²SCAN relaxation, 128 runs (174 atoms): 111 to 937 s each on 16 vCPUs (AMD EPYC, Intel Xeon).", "HSE06 single point, 4 runs (174 atoms): 446 to 554 s each on 16 vCPUs (AMD EPYC)."]}